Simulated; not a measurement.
{"formula": "La3Si", "space_group": "Pnma", "property": "Bader charges", "method": {"name": "r²SCAN, with Bader's analysis of the density", "program": "our DFT code", "known_error": "In our tests on over 100 crystals, our DFT code's and VASP's mean charges of an element differed by 0.01 e in the median, and by about 0.3 e at most, in perchlorates, where our DFT code's match a calculation with all the electrons."}, "notes": ["Sites are numbered by element in the order of the structure's list, and are given only where an element's atoms differ by 0.05 e or more.", "A Bader charge is not an oxidation state: in a salt it's usually smaller, and in an alloy it also counts how the atoms share the space.", "Our own script averages the atoms' charges, and gives any maximum of the density on a bond between two like atoms of a non-metal or metalloid to those atoms."], "caution": "Some of these results are doubtful; see the notes after them.", "values": {"mean_charges_e": null}, "structure": {"cell": {"a": 8.087, "b": 9.835, "c": 6.546}, "sites": [["La", "4c", 0.0309, 0.25, 0.1299], ["La", "8d", 0.1812, 0.0519, 0.6257], ["Si", "4c", 0.3793, 0.25, 0.9167]], "relaxed_in": "r²SCAN", "starting_structure": "a calculated one from the Alexandria database"}, "ground_state": {"method": "r²SCAN", "program": "our DFT code", "energy_above_hull_meV_per_atom": 0, "magnetic_order": "antiferromagnetic"}, "notes_on_the_results": {"notes": ["A run for this analysis departs from the ground state's: a moment differs by 0.22 μB. So one of the two isn't converged, or they are in different states. For that reason its figures, which follow, don't count as the crystal's values.", "Bader charges, in e, as each element's mean: La +0.65 and Si −1.96.", "Where an element's atoms differ, their charges by site are: La1 +0.74 and La2 +0.61.", "The atoms' regions have mean volumes, in Å³, of: La 32.1 and Si 33.7.", "The remaining notes are on the crystal's structure and ground state.", "DFT often gives a metal weak moments that the real one lacks, so this one's may not be real.", "In its magnetic order, a distortion shifts atoms by up to 0.05 Å, which is averaged out in the structure that is given."]}, "run_times": {"this_property": ["Our DFT code, r²SCAN single point with Bader charges, 2 runs (32 atoms, 96 k-points, spin-polarised): 10 to 23 min each on 16 vCPUs (AMD EPYC)."]}}